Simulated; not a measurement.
{"conductor": "CoSi (B20)", "space_group": "P2_13 (198)", "shape": "a free-standing (110) film with both faces ending in Si that, as cut, lies 0.58 Å above the next layer, of Co and Si", "atoms_in_the_bare_cut's_repeat": "Co40Si40", "nominal_thickness_nm_at_r²SCAN's_lattice": 3.1, "series": ["The (110) films of CoSi (B20) with both faces ending in Si that, as cut, lies 0.58 Å above the next layer, of Co and Si", "Conductors' bare films of about 3 nm in thickness"], "about": "The ballistic conductance counts the channels that are open along the current, with the atoms at rest. It's the most that this perfect periodic structure could pass, with ideal contacts, and isn't a resistivity: a real line conducts far less once it's longer than a mean free path, and roughness can scatter its surface's states most.", "method": "Plane-wave PAW DFT in VASP, in r²SCAN, PBEsol and RPBE, at 450 eV, with the datasets Si and Co, about 15 Å of vacuum and no dipole correction. The structure is r²SCAN's, and in PBEsol and RPBE it's scaled evenly to that method's own bulk volume, without being relaxed again. The self-consistent run, which gives the work function, has a Gaussian smearing of 0.06 eV, and k-points that span 60 Å or more. In its fixed potential we took the bands and their slopes at 140 k-points in r²SCAN. Our own script then continued each level linearly across its cell of that mesh, found the chemical potential at 300 K, and averaged the number of open channels over the electrons' energies. The bulk's values are calculated likewise, along the same direction. The nominal thickness is that of a layer that holds the conductor's atoms at the bulk's mean volume for an atom. The excess energy is at 0 K, over as much of the bulk crystal as its atoms make. 1 fΩ m² is 10⁻¹⁵ Ω m², and one quantum is 77.5 µS.", "structure_found_by": "It's a flat cut through the crystal. It keeps r²SCAN's bulk lattice along its plane, in the shortest repeat. PBEsol relaxed all its atoms, both as cut and from a shaken start with no symmetry. The shaken one ended no lower, to within 19 meV, so r²SCAN then relaxed the other. Longer repeats and other packings weren't searched, so it needn't be the lowest form, and a real film might reconstruct or break up. r²SCAN's relaxation has 0.1 eV of smearing, and k-points that span 40 Å or more. With those it also tried a start with parallel moments and one with mixed signs. The cell is 0.239 eV lower with moments, so it was relaxed again with them, and the other methods start from those. Each method's final run also started from larger moments, whose state is taken, with no further relaxation, if it's over 3 meV lower. Another magnetic order may be lower still.", "tests": "Our sums gave free electrons' exact conductance within 1% in one, two and three dimensions, but they can miscount at a node or a small gap, usually upwards, unless the mesh there is very fine. Several metals' bulk conductances are within about 1% of those that a second code, our DFT code, gave by another method, and CoSi's and CuAl2's within 3%. A finer mesh moved most tested bulks' by at most about 1%. In seven films, of Cu, Ru, Mo, NiAl, MoP, CoSi and NbAs, a cutoff of 600 eV, 5 Å more vacuum, denser k-points or a finer mesh for the bands moved r²SCAN's conductance by at most 1.1%, its excess energy by 0.4% and its work function by 0.03 eV (0.7%). ", "lab_check": "The conductance hasn't been checked against measurements. The work functions missed our check, on 24 clean faces of ten elements, in films of 1.5 nm or more, against Derry, Kern and Worth's recommended values (as arXiv:1902.07811 quotes them). On average r²SCAN's were 0.28 eV (5.9%) off, PBEsol's 0.20 eV (4.2%) and RPBE's 0.41 eV (8.7%), mostly too low, where our mark was 5%. Their changes between faces were 38 to 43% off, against a mark of 35%, though about 89% had the right sign.", "doubts": ["Some of these results are doubtful; see the notes after them."], "results": {"r²SCAN": {"ballistic_conductance_along": {"[001]": {"in_quanta_of_2e2_over_h_per_nm_of_width": 4.03, "per_area_of_the_cross_section_per_fOhm_m2": 0.101, "the_bulk's_per_fOhm_m2": 0.0657, "over_the_bulk's": 1.53, "quanta_with_the_chemical_potential_shifted_by_eV": {"-0.2": 9.61, "-0.1": 5.39, "+0.1": 4.45, "+0.2": 6.46}, "percent_in_the_up_spin": 53, "conductivity_over_the_bulk's_if_all_states_had_one_lifetime": 1.83}, "[1-10]": {"in_quanta_of_2e2_over_h_per_nm_of_width": 4.15, "per_area_of_the_cross_section_per_fOhm_m2": 0.104, "the_bulk's_per_fOhm_m2": 0.0659, "over_the_bulk's": 1.57, "quanta_with_the_chemical_potential_shifted_by_eV": {"-0.2": 11.9, "-0.1": 5.93, "+0.1": 4.79, "+0.2": 6.16}, "percent_in_the_up_spin": 54, "conductivity_over_the_bulk's_if_all_states_had_one_lifetime": 1.86}}, "density_of_states_at_the_chemical_potential_per_eV_and_atom_of_the_conductor": 0.174, "the_bulk's_density_of_states": 0.141, "work_function_eV": 5.05, "excess_energy_eV_per_atom": 0.089, "excess_energy_per_nominal_surface_J_m2": 2.09, "moments_in_the_atoms'_spheres_muB": {"least": -0.04, "most": 1.04, "sum": 5.42}}, "PBEsol": {"lengths_scaled_by": 1.0007, "ballistic_conductance_along": {"[001]": {"in_quanta_of_2e2_over_h_per_nm_of_width": 6.12, "per_area_of_the_cross_section_per_fOhm_m2": 0.153, "the_bulk's_per_fOhm_m2": 0.0757, "over_the_bulk's": 2.02, "quanta_with_the_chemical_potential_shifted_by_eV": {"-0.2": 10.8, "-0.1": 7.3, "+0.1": 6.18, "+0.2": 5.92}, "percent_in_the_up_spin": 54, "conductivity_over_the_bulk's_if_all_states_had_one_lifetime": 1.7}, "[1-10]": {"in_quanta_of_2e2_over_h_per_nm_of_width": 6.57, "per_area_of_the_cross_section_per_fOhm_m2": 0.164, "the_bulk's_per_fOhm_m2": 0.0761, "over_the_bulk's": 2.16, "quanta_with_the_chemical_potential_shifted_by_eV": {"-0.2": 12.5, "-0.1": 8.02, "+0.1": 7.09, "+0.2": 6.32}, "percent_in_the_up_spin": 58, "conductivity_over_the_bulk's_if_all_states_had_one_lifetime": 1.83}}, "density_of_states_at_the_chemical_potential_per_eV_and_atom_of_the_conductor": 0.32, "the_bulk's_density_of_states": 0.159, "work_function_eV": 5.03, "excess_energy_eV_per_atom": 0.102, "excess_energy_per_nominal_surface_J_m2": 2.4, "moments_in_the_atoms'_spheres_muB": {"least": 0.0, "most": 0.24, "sum": 1.16}}, "RPBE": {"lengths_scaled_by": 1.0161, "ballistic_conductance_along": {"[001]": {"in_quanta_of_2e2_over_h_per_nm_of_width": 5.68, "per_area_of_the_cross_section_per_fOhm_m2": 0.14, "the_bulk's_per_fOhm_m2": 0.0754, "over_the_bulk's": 1.85, "quanta_with_the_chemical_potential_shifted_by_eV": {"-0.2": 11.6, "-0.1": 7.53, "+0.1": 5.55, "+0.2": 6.59}, "percent_in_the_up_spin": 57, "conductivity_over_the_bulk's_if_all_states_had_one_lifetime": 1.62}, "[1-10]": {"in_quanta_of_2e2_over_h_per_nm_of_width": 5.93, "per_area_of_the_cross_section_per_fOhm_m2": 0.146, "the_bulk's_per_fOhm_m2": 0.0755, "over_the_bulk's": 1.93, "quanta_with_the_chemical_potential_shifted_by_eV": {"-0.2": 13.9, "-0.1": 8.21, "+0.1": 5.68, "+0.2": 7.09}, "percent_in_the_up_spin": 61, "conductivity_over_the_bulk's_if_all_states_had_one_lifetime": 1.57}}, "density_of_states_at_the_chemical_potential_per_eV_and_atom_of_the_conductor": 0.332, "the_bulk's_density_of_states": 0.172, "work_function_eV": 4.89, "excess_energy_eV_per_atom": 0.08, "excess_energy_per_nominal_surface_J_m2": 1.83, "moments_in_the_atoms'_spheres_muB": {"least": -0.01, "most": 0.48, "sum": 2.46}}}, "agreement_on_the_conductance_per_area": {"[001]": {"range_across_methods_as_percent_of_their_mean": 40, "it_is": "above the bulk's in every method"}, "[1-10]": {"range_across_methods_as_percent_of_their_mean": 44, "it_is": "above the bulk's in every method"}}, "inside_the_film": {"about": "In r²SCAN. The shares of the conductance along [001] weigh each state by its projections on the atoms' spheres, which favour d orbitals.", "layers": 60, "spacings_of_the_top_layers_in_the_bulk_and_here_A": [[0.58, 0.588], [0.647, 0.637], [0.256, 0.185]], "percent_of_the_conductance_by_layer_from_the_top": [["Si", 0.8], ["CoSi", 4.7], ["Co", 2.9], ["Co", 2.5], ["CoSi", 3.0], ["Si", 0.3], ["Si", 0.2], ["CoSi", 3.6], ["Co", 4.2], ["Co", 4.0], ["CoSi", 3.8], ["Si", 0.1], ["Si", 0.1], ["CoSi", 2.4], ["Co", 1.7], ["Co", 1.7], ["CoSi", 2.0], ["Si", 0.1], ["Si", 0.1], ["CoSi", 1.6], ["Co", 1.5], ["Co", 1.4], ["CoSi", 1.4], ["Si", 0.1], ["Si", 0.1], ["CoSi", 1.5], ["Co", 1.3], ["Co", 1.3], ["CoSi", 1.4], ["Si", 0.1], ["Si", 0.1], ["CoSi", 1.4], ["Co", 1.3], ["Co", 1.3], ["CoSi", 1.5], ["Si", 0.1], ["Si", 0.1], ["CoSi", 1.4], ["Co", 1.4], ["Co", 1.5], ["CoSi", 1.6], ["Si", 0.1], ["Si", 0.1], ["CoSi", 2.0], ["Co", 1.7], ["Co", 1.7], ["CoSi", 2.4], ["Si", 0.1], ["Si", 0.1], ["CoSi", 3.8], ["Co", 4.0], ["Co", 4.2], ["CoSi", 3.6], ["Si", 0.2], ["Si", 0.3], ["CoSi", 3.0], ["Co", 2.5], ["Co", 2.9], ["CoSi", 4.7], ["Si", 0.8]], "surface_states": {"about": "States with over three quarters of their weight within 5 Å of the outermost atoms. We haven't tested which of them are topological.", "percent_of_the_conductance": 15, "percent_of_the_atoms_that_lie_there": 32}}, "structure_in_r²SCAN": {"repeat_A": [[4.3833, 0.0, 0.0], [0.0, 6.199, 0.0]], "currents'_directions": {"[001]": [1.0, 0.0, 0.0], "[1-10]": [0.0, 1.0, 0.0]}, "atoms_A": [["Si", 5.925, 4.511, 7.525], ["Si", 5.024, 2.1, 8.086], ["Co", 3.755, 3.957, 8.141], ["Co", 7.189, 1.622, 8.751], ["Co", 5.044, -0.015, 8.936], ["Si", 7.275, 5.648, 9.474], ["Co", 5.949, 3.762, 9.695], ["Si", 3.705, 3.119, 10.24], ["Si", 5.875, 1.547, 10.586], ["Si", 5.064, 5.246, 11.164], ["Co", 3.74, 0.899, 11.143], ["Co", 7.203, 4.658, 11.823], ["Co", 5.03, 3.107, 12.098], ["Si", 7.264, 2.527, 12.726], ["Co", 5.933, 0.66, 12.708], ["Si", 3.694, 0.007, 13.297], ["Si", 5.891, 4.66, 13.698], ["Si", 5.066, 2.134, 14.28], ["Co", 3.745, 4.01, 14.273], ["Co", 7.213, 1.551, 14.918], ["Co", 5.02, 0.004, 15.172], ["Si", 7.26, 5.621, 15.825], ["Co", 5.936, 3.748, 15.826], ["Si", 3.697, 3.101, 16.405], ["Si", 5.89, 1.551, 16.794], ["Si", 5.069, 5.231, 17.375], ["Co", 3.745, 0.904, 17.373], ["Co", 7.214, 4.65, 18.02], ["Co", 5.022, 3.1, 18.277], ["Si", 7.26, 2.519, 18.925], ["Co", 5.936, 0.647, 18.924], ["Si", 3.698, 0.001, 19.506], ["Si", 5.89, 4.65, 19.894], ["Si", 5.069, 2.13, 20.475], ["Co", 3.744, 4.003, 20.474], ["Co", 7.214, 1.55, 21.121], ["Co", 5.022, 0.0, 21.379], ["Si", 7.26, 5.619, 22.025], ["Co", 5.936, 3.746, 22.025], ["Si", 3.698, 3.1, 22.605], ["Si", 5.89, 1.55, 22.995], ["Si", 5.069, 5.23, 23.575], ["Co", 3.744, 0.904, 23.575], ["Co", 7.214, 4.649, 24.221], ["Co", 5.022, 3.099, 24.479], ["Si", 7.26, 2.519, 25.125], ["Co", 5.936, 0.646, 25.126], ["Si", 3.698, 0.0, 25.706], ["Si", 5.889, 4.649, 26.094], ["Si", 5.069, 2.13, 26.675], ["Co", 3.744, 4.002, 26.676], ["Co", 7.214, 1.549, 27.323], ["Co", 5.022, -0.001, 27.58], ["Si", 7.26, 5.617, 28.225], ["Co", 5.936, 3.745, 28.227], ["Si", 3.699, 3.099, 28.806], ["Si", 5.889, 1.549, 29.195], ["Si", 5.068, 5.227, 29.775], ["Co", 3.744, 0.902, 29.774], ["Co", 7.212, 4.645, 30.428], ["Co", 5.021, 3.098, 30.682], ["Si", 7.258, 2.515, 31.32], ["Co", 5.937, 0.639, 31.327], ["Si", 3.699, -0.01, 31.902], ["Si", 5.886, 4.642, 32.303], ["Si", 5.072, 2.122, 32.874], ["Co", 3.742, 3.989, 32.892], ["Co", 7.222, 1.542, 33.502], ["Co", 5.011, -0.009, 33.777], ["Si", 7.255, 5.602, 34.436], ["Co", 5.932, 3.75, 34.457], ["Si", 3.683, 3.102, 35.014], ["Si", 5.897, 1.531, 35.36], ["Si", 5.084, 5.2, 36.126], ["Co", 3.757, 0.887, 35.905], ["Co", 7.235, 4.664, 36.664], ["Co", 4.998, 3.027, 36.849], ["Si", 7.215, 2.549, 37.514], ["Co", 5.947, 0.692, 37.459], ["Si", 3.734, 0.138, 38.075]], "their_moments_muB": [-0.02, -0.02, 0.67, 1.03, 0.37, -0.02, 0.33, -0.01, -0.01, -0.01, 0.18, 0.09, 0.17, 0.0, 0.0, 0.0, 0.0, 0.0, -0.04, -0.02, 0.0, 0.0, -0.03, 0.0, 0.0, 0.0, 0.0, 0.01, 0.01, 0.0, 0.0, 0.0, 0.0, 0.0, 0.0, 0.0, 0.0, 0.0, 0.0, 0.0, 0.0, 0.0, 0.0, 0.0, 0.0, 0.0, 0.0, 0.0, 0.0, 0.0, 0.0, 0.01, 0.01, 0.0, 0.0, 0.0, 0.0, 0.0, -0.03, 0.0, -0.02, 0.0, -0.04, 0.0, 0.0, 0.0, 0.0, 0.17, 0.09, -0.01, 0.18, -0.01, -0.01, -0.02, 0.33, 0.37, 1.03, -0.02, 0.67, -0.02]}, "notes_on_the_results": {"doubts": ["It has moments in r²SCAN, unlike the bulk in these runs. r²SCAN tends to overestimate a metal's moments, so they may be too large or spurious.", "The methods differ by over half on the largest moment, which is part of their spread."]}, "run_times": ["r²SCAN relaxation of a bulk crystal, in VASP, 2 runs (8 atoms): 38 to 70 s each on 16 vCPUs (AMD EPYC).", "r²SCAN bands of a bulk crystal, in VASP (8 atoms): 986 s on 32 vCPUs (Intel Xeon).", "PBEsol relaxation of a bulk crystal, in VASP, 2 runs (8 atoms): 15 to 37 s each on 16 vCPUs (AMD EPYC).", "PBEsol bands of a bulk crystal, in VASP (8 atoms): 560 s on 32 vCPUs (AMD EPYC).", "RPBE relaxation of a bulk crystal, in VASP, 2 runs (8 atoms): 25 to 71 s each on 16 vCPUs (AMD EPYC).", "RPBE bands of a bulk crystal, in VASP (8 atoms): 476 s on 32 vCPUs (Intel Xeon).", "PBEsol relaxation of a film, in VASP, 2 runs (80 atoms): 5,852 to 14,925 s each on 32 vCPUs (AMD EPYC).", "r²SCAN relaxation of a film, in VASP, 2 runs (80 atoms): 9,445 to 17,531 s each on 32 vCPUs (AMD EPYC).", "r²SCAN single point of a film, in VASP, 3 runs (80 atoms): 13,315 to 57,583 s each on 32 vCPUs (AMD EPYC, Intel Xeon).", "r²SCAN relaxation of a film, in VASP, which ended unfinished (80 atoms): 33,597 s on 32 vCPUs (AMD EPYC).", "r²SCAN bands of a film, in VASP (80 atoms): 48,389 s on 32 vCPUs (AMD EPYC).", "r²SCAN single point of a bulk crystal, in VASP (8 atoms): 328 s on 16 vCPUs (AMD EPYC).", "PBEsol bands of a film, in VASP (80 atoms): 36,031 s on 32 vCPUs (AMD EPYC).", "PBEsol single point of a film, in VASP (80 atoms): 13,896 s on 32 vCPUs (AMD EPYC).", "PBEsol single point of a bulk crystal, in VASP (8 atoms): 201 s on 16 vCPUs (AMD EPYC).", "RPBE bands of a film, in VASP (80 atoms): 37,353 s on 32 vCPUs (AMD EPYC).", "RPBE single point of a film, in VASP (80 atoms): 9,392 s on 32 vCPUs (AMD EPYC).", "RPBE single point of a bulk crystal, in VASP (8 atoms): 239 s on 16 vCPUs (AMD EPYC)."]}